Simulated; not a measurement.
{"formula": "ZrCuSn", "space_group": "Pnma", "property": "electric field gradients and quadrupole couplings", "method": {"name": "r²SCAN", "program": "dft", "known_error": "In our tests on 74 crystals, 83 quadrupole couplings of various elements lay typically 10% from the measured ones, and within 25% four times in five, though small ones can be far off."}, "notes": ["The gradients are for atoms at rest. Vzz is the tensor's principal value of largest size. A coupling is the size of eQVzz/h, for the isotope's tabulated quadrupole moment Q (Stone, IAEA, INDC(NDS)-0833, 2021).", "Spin–orbit coupling is left out, which can move the gradients at and beside Sn. In our tests it moved some heavy elements' by next to nothing, and Bi's in Bi₂Se₃ by over half."], "caution": "Some of these results are doubtful; see the notes after them.", "values": {"sites": {"Zr": {"Vzz_1e21_V_per_m2": -7.23, "asymmetry": 0.12, "isotope": "91Zr", "quadrupole_coupling_size_MHz": 30.8, "highest_NQR_line_MHz": 9.21}, "Cu": {"Vzz_1e21_V_per_m2": -1.34, "asymmetry": 0.76, "Vzz_axis": "at 68° to its shortest bond (to Sn)", "isotope": "63Cu", "quadrupole_coupling_size_MHz": 7.15, "highest_NQR_line_MHz": 3.9}, "Sn": {"Vzz_1e21_V_per_m2": 8.17, "asymmetry": 0.1}}}, "structure": {"cell": {"a": 6.693, "b": 4.332, "c": 7.711}, "sites": [["Zr", "4c", 0.0006, 0.25, 0.2129], ["Cu", "4c", 0.3065, 0.25, 0.9129], ["Sn", "4c", 0.2191, 0.25, 0.5871]], "relaxed_in": "r²SCAN", "starting_structure": "a calculated one from the Materials Project"}, "ground_state": {"method": "r²SCAN", "program": "dft", "energy_above_hull_meV_per_atom": 0, "magnetic_order": "none"}, "notes_on_the_results": {"notes": ["By Löwdin's projections, Cu's d orbitals hold 9.72 electrons, and dxy + dx²−y² − (dxz + dyz)/2 − dz² is −0.01, with z along the axis of Vzz. These counts move charge from anions to cations, so they compare only between sites with like neighbours, and to about 0.03 electron. A positive imbalance makes Vzz more positive, but uneven p orbitals, which aren't counted, often outweigh it.", "At Zr and Sn, a coarser mesh of k-points may change the gradient by up to a quarter, or by 0.04 × 10²¹ V/m² where it is small.", "The remaining notes are on the crystal's structure and ground state.", "Learned potentials relaxed some other structures of this formula and put them higher, and DFT didn't calculate them, so one may still be lower."]}, "run_times": {"this_property": ["r²SCAN single point with electric field gradients, 2 runs (12 atoms): 13 s (400 k-points) and 20 s (840 k-points) on 16 vCPUs (AMD EPYC).", "r²SCAN single point (12 atoms, 400 k-points): 13 s on 16 vCPUs (AMD EPYC).", "Together these used 12 vCPU-minutes."]}}